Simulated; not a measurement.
{"step": "Si3H8* → SiH3SiH2SiH2* + H*", "face": "ZrSi₂(021)", "about": "Part of a network of reactions for the thermal atomic layer deposition of ZrSi2 on itself. The slab was cut from the crystal at rev-vdW-DF2's lattice (a = 3.698, b = 14.789, c = 3.674 Å), and is 8.9 Å thick, with its lowest 56% of atoms held and Si outermost. In rev-vdW-DF2 it had the lowest surface energy, by only 2.8%, of 36 endings of 9 low-index faces that aren't polar, each in its smallest cell, at chemical potentials midway between those of the film's equilibria with its two neighbouring solids. In rev-vdW-DF2's tests of this slab with Cl, CO and an adatom, a finer k-mesh than the energies' moved an energy of adsorption by up to 0.02 eV (1.3%), a wider cell (where the site was the same) by 0.03 eV (2.3%), and more held layers by 0.10 eV (7.1%), where the percentages are of those energies' mean size. By rev-vdW-DF2's static energies this ending would take up more Si even at the film's Si-poor limit, so a lone fragment here binds to a face that would probably be partly covered.", "method": "Plane-wave PAW DFT in our DFT code. rev-vdW-DF2 made the structures and vibrations, from starts that learned potentials proposed, and r²SCAN+rVV10, optB88-vdW and RPBE are single points on those structures. optB88-vdW is close kin to rev-vdW-DF2, so their agreement shows little, and RPBE has no dispersion, so it binds large fragments too weakly. A star marks what is adsorbed. Each fragment is alone in its cell on a clean face, where a film that grows is crowded and rough. Energies are electronic, with no zero-point energy unless they say so. The slab is Zr18Si36, with its lowest 30 atoms held, in a cell of 0.92 nm² by 27.5 Å, with a dipole correction. Its k-mesh is 2×2 shifted for structures and 3×3 for energies, which are extrapolated from a Gaussian smearing of 0.2 eV. Each energy had a search for lower electronic states. rev-vdW-DF2's also tested for a magnet, and the other methods have spin only where it found one. Wavenumbers are with the slab held still, so by the reduced mass the stretch of a bond to one of its atoms is too low, by up to about half where that atom is much the lighter. Reactants and products are each at their lowest found, and apart, from runs that aren't among those timed here. For a metal complex that any cycle doses, a whole silane, H2, O2, O3 and N2O, that is only among the forms in which it lands from the gas. Free molecules and solids were relaxed in rev-vdW-DF2 too, in cells and meshes of their own, and each method has one cutoff for them and the slab. Atoms count as bonded within 1.22 times the sum of their covalent radii plus 0.1 Å, and hollows of different stacking aren't told apart.", "search": "The learned potential PET-MAD began 18 scans and 40 guesses with the bonds half made, and refined the lowest, which it also tried at 24 other places. Another learned potential climbed from 32 copies of the lowest tops. DFT tried 4 of the lowest paths, and a lower one may exist. Moves between sites and conformers are taken to be faster than the step. One calculator jumped between all these structures, which is the likely cause of any warning on its trajectory's energy.", "known_errors": ["Against 15 barriers of small molecules on Ru, Rh, Ir and NiAl, derived from measurements (three are those of functionals that match molecular beams, one of them RPBE), the mean absolute error was 0.41 eV (46% of the mean size) in rev-vdW-DF2, 0.50 (55%) in r²SCAN+rVV10, 0.35 (39%) in optB88-vdW and 0.16 (18%) in RPBE. On average rev-vdW-DF2 put the 7 from the gas 0.56 eV (77%) too low, the 5 splittings on the surface 0.29 eV (31%) too low and the 3 recombinations 0.28 eV (22%) too high. In rev-vdW-DF2, 29 differences between them of over 0.2 eV (0.87 on average) were 58% off, and 86% had the right sign. So rev-vdW-DF2 missed our pass mark (0.2 eV and 25%, with differences under 50% off and 85% right in sign). RPBE met it. Trends between faces are barely tested. No measured case had a halogen, a precursor or a large ligand, or was on Mo or a silicide.", "A random 162 steps were searched again on PET-MAD alone, about three times as hard and from another seed. In rev-vdW-DF2 its top was over 0.1 eV lower (about 14% of a typical barrier) in 24, and that much higher in 11. Only 10 of the lower ones were converged saddles that lead to the products, and those were at most 0.5 eV lower.", "As a test of the program alone, VASP made r²SCAN+rVV10 single points on the same structures for 1099 steps of smaller fragments without spin. Its barriers differed from our DFT code's by a mean 0.004 eV (0.6% of their mean size), and by at most 0.03."], "outcome": "The top is a saddle that was converged on DFT's forces, with a negative curvature along its mode. DFT relaxations from its two sides gave the structures before and after it. Those could stop at 0.05 eV/Å, so either may be a shelf and no true minimum.", "top_above_the_reactants_eV": {"rev-vdW-DF2": 0.17, "r²SCAN+rVV10": 0.17, "optB88-vdW": 0.25, "RPBE": 0.24, "range": "0.08 eV, 39% of their mean size (0.08 eV without RPBE)"}, "top_above_the_free_molecule_eV": {"rev-vdW-DF2": -0.64, "r²SCAN+rVV10": -0.61, "optB88-vdW": -0.58, "RPBE": 0.6, "range": "1.24 eV, 204% of their mean size (0.06 eV without RPBE)", "signs": "differ, but only by RPBE's"}, "reaction_energy_eV": {"rev-vdW-DF2": -1.41, "r²SCAN+rVV10": -1.62, "optB88-vdW": -1.33, "RPBE": -1.33, "range": "0.29 eV, 20% of their mean size (0.29 eV without RPBE)", "signs": "agree"}, "rates": {"about": "By transition-state theory, at kT/h over the highest in free energy of the top and the two sides, with no tunnelling, diffusion or count of equivalent paths. Where two fragments meet, a constant is per site, and is to be multiplied by both coverages. The adsorbate's atoms vibrate harmonically on a rigid slab, with imaginary modes and those under 50 cm⁻¹ raised to that, which understates the entropy of what is loosely bound.", "°C": [200, 300, 400], "forward": {"rev-vdW-DF2_zero_point_change_to_the_top_eV": -0.09, "rev-vdW-DF2_prefactor_over_the_top_at_300_°C_per_s": "3.6e+12", "log10_rate_constant_per_s": {"rev-vdW-DF2": [11.6, 11.8, 11.9], "r²SCAN+rVV10": [11.7, 11.9, 12.0], "optB88-vdW": [10.8, 11.1, 11.4], "RPBE": [10.8, 11.2, 11.4], "range": [0.9, 0.8, 0.6], "range_without_RPBE": [0.9, 0.8, 0.6]}}, "backward": {"rev-vdW-DF2_zero_point_change_to_the_top_eV": -0.07, "rev-vdW-DF2_prefactor_over_the_top_at_300_°C_per_s": "2.5e+13", "log10_rate_constant_per_s": {"rev-vdW-DF2": [-2.8, 0.1, 2.1], "r²SCAN+rVV10": [-4.9, -1.7, 0.6], "optB88-vdW": [-2.8, 0.1, 2.1], "RPBE": [-2.7, 0.2, 2.2], "range": [2.2, 1.9, 1.6], "range_without_RPBE": [2.1, 1.8, 1.5]}}, "from_the_gas": {"about": "Of an ideal gas that is trapped at every collision, and then either leaves or takes this step, on 15 sites a nm².", "collisions_per_site_and_s_at_10_Pa": [8400.0, 7600.0, 7000.0], "log10_chance_per_collision": {"rev-vdW-DF2": [0.0, -0.1, -0.4], "r²SCAN+rVV10": [0.0, -0.1, -0.5], "optB88-vdW": [0.0, -0.2, -0.6], "RPBE": [-11.3, -10.2, -9.3], "range": [11.3, 10.1, 8.9], "range_without_RPBE": [0.0, 0.1, 0.2]}}}, "in_rev-vdW-DF2": {"apart": {"Si3H8*": "Si to 1 Zr (×2); H to 1 Zr (×2)", "H*": "H to 1 Si and 1 Zr", "SiH3SiH2SiH2*": "Si to 1 Si and 1 Zr; H to 1 Zr (×2); Si to 1 Zr"}, "along_the_path": {"before": {"eV_against_the_top_on_the_structures_mesh": -0.17, "parting_Si8–H10_Å": 1.53, "bonded": "Si to 1 Zr (×2); H to 1 Zr (×2)"}, "top": {"eV_against_the_top_on_the_structures_mesh": 0.0, "parting_Si8–H10_Å": 1.83, "bonded": "Si to 1 Zr; H to 1 Zr (×2); Si to 1 Si and 1 Zr"}, "after": {"eV_against_the_top_on_the_structures_mesh": -0.92, "parting_Si8–H10_Å": 3.04, "bonded": "H to 1 Zr (×2); Si to 1 Si and 1 Zr; H to 1 Si and 2 Zr"}}, "at_the_top": {"bonds_to_the_slab_Å": {"Si1–Zr(s)": [3.37], "H2–Zr(s)": [2.1], "Si8–Si(s)": [2.77], "Si8–Zr(s)": [2.94], "H10–Zr(s)": [1.98]}, "own_bonds_Å": {"Si1–H2": 1.54, "Si1–H3": 1.49, "Si1–H4": 1.51, "Si1–Si5": 2.35, "Si5–H6": 1.5, "Si5–H7": 1.5, "Si5–Si8": 2.36, "Si8–H9": 1.51, "Si8–H10": 1.83, "Si8–H11": 1.52}, "bader_charge_e": -0.47, "bader_charges_e": {"Si1": 1.77, "Si5": 1.33, "Si8": 1.39}, "work_function_eV": {"clean": 4.95, "with_it": 4.78}, "d_band_centre_of_the_bonded_atoms_when_clean_eV": 1.31, "largest_move_of_a_slab_atom_Å": 0.12, "wavenumbers_cm-1": "483i 50 64 86 108 115 146 226 340 377 383 407 436 456 479 518 586 615 631 724 752 875 889 927 988 1429 1940 1993 2048 2080 2102 2130 2160", "structure_Å": "Si1 0.00 0.00 2.23; H2 -0.95 0.42 1.09; H3 1.31 0.71 2.14; H4 -0.80 0.64 3.34; Si5 -0.02 -2.32 2.60; H6 1.23 -2.98 2.13; H7 -0.10 -2.49 4.09; Si8 -2.03 -3.16 1.67; H9 -2.18 -4.63 1.98; H10 -2.58 -1.74 0.65; H11 -3.03 -2.53 2.62; Zr(s) -0.80 0.49 -1.00; Zr(s) -2.88 -2.62 -1.09; Si(s) -0.63 -4.10 -0.52"}}, "notes": ["Si3H8* is taken as it lands from the gas, with no full bond from its Si to the slab. A form with one may be much lower, and may be the one in which it lands on another face.", "In RPBE the reactant lies above the free molecule at this structure, so that method's rates here mean little."], "doubts": ["Some of these results are doubtful; see the notes after them."], "notes_on_the_results": {"doubts": ["Si3H8* has a pose 0.45 eV lower in rev-vdW-DF2 that counts as broken, though its Si–Si distance is only 3.06 Å, so its energy depends on where a bond is taken to end."]}, "run_times": ["a search for a fragment's poses with the learned potential PET-MAD (65 atoms): 460 s on 16 vCPUs (Intel Xeon).", "a search for a step's saddles with the learned potential PET-MAD (65 atoms): 1,588 s on 16 vCPUs (Intel Xeon).", "rev-vdW-DF2 search for a saddle and its ends in our DFT code, with the learned potential PET-MAD choosing the steps, 2 runs (65 atoms): 251 to 751 s each on 16 vCPUs (AMD EPYC, Intel Xeon).", "rev-vdW-DF2 relaxation of a slab in our DFT code (54 atoms): 18 s on 16 vCPUs (AMD EPYC).", "rev-vdW-DF2 single point on a slab in our DFT code, with a search for lower electronic states, 3 runs (54 to 65 atoms): 10 to 330 s each on 16 vCPUs (AMD EPYC, Intel Xeon).", "r²SCAN+rVV10 single point on a slab in our DFT code, with a search for lower electronic states, 2 runs (54 to 65 atoms): 58 to 227 s each on 16 vCPUs (AMD EPYC, Intel Xeon).", "optB88-vdW single point on a slab in our DFT code, with a search for lower electronic states, 2 runs (54 to 65 atoms): 47 to 75 s each on 16 vCPUs (Intel Xeon).", "RPBE single point on a slab in our DFT code, with a search for lower electronic states, 2 runs (54 to 65 atoms): 42 to 65 s each on 16 vCPUs (Intel Xeon).", "searches for saddles and their ends with a learned potential, and not DFT (65 atoms): 21 s on one shared H100.", "rev-vdW-DF2 force constants of an adsorbate by finite differences in our DFT code, 2 runs (65 atoms): 290 to 628 s each on 16 vCPUs (AMD EPYC, Intel Xeon)."]}